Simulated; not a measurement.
{"formula": "LaNiCu11", "space_group": "C2/m", "property": "orbital make-up of the electronic states", "method": {"name": "r²SCAN, with Löwdin's projections of the states", "program": "our DFT code", "known_error": "In our tests on 61 crystals, our DFT code and VASP agreed within 0.05 eV on a centre and 1 point on a share nine times in ten, but another choice of orbitals often changes a share by 10 to 60% of itself, and typically moves a centre by 0.1 eV, or by 0.3 for an early metal's d and 0.7 for a metal's p."}, "notes": ["Our DFT code projects the states on free atoms' orbitals, made orthogonal by Löwdin's method, and our own script averages over energy, so counts and shares are approximate.", "A shell's centre is the mean energy of the middle 80% of its filled states, over all its element's atoms, and its marks are the means around their 10% and 90% points. Its count includes its share of the bonds, so a formally empty shell has one too.", "Energies are from the Fermi level, and states are counted down to −12 eV, or −17 for La 5d. A shell may have gaps between its marks, so its centre is a mean and needn't be a level. Weight in a distant band can pull a mark far out, and the centre too.", "Densities of states are of both spins, and are converged to about 5%, except beside narrow peaks and in dips. Those at the Fermi level are averaged over about 0.1 eV, so beside a steep edge they take in its tail.", "The d shell of La is wide enough to take in part of the neighbours' states, so its weight in the filled states and at the Fermi level can be too high.", "The f shell of La is empty in the free atom, so its count is mixed in from other states, and its weight in the filled states and at the Fermi level depends much on the projection."], "caution": "Some of these results are doubtful; see the notes after them.", "values": {"filled_shells": {"La 5d": {"electrons_per_atom": 2.5, "centre_eV": -3.1, "lower_mark_eV": -5.8, "upper_mark_eV": -0.4}, "La 4f": {"electrons_per_atom": 0.2, "centre_eV": -2.31, "lower_mark_eV": -4.4, "upper_mark_eV": -0.3}, "Ni 3d": {"electrons_per_atom": 9.0, "centre_eV": -1.63, "lower_mark_eV": -3.7, "upper_mark_eV": -0.7}, "Cu 3d": {"electrons_per_atom": 9.8, "centre_eV": -3.07, "lower_mark_eV": -4.4, "upper_mark_eV": -1.9}}, "states_at_the_fermi_level_per_eV_per_atom": 0.36, "mean_states_per_eV_per_atom_in_ranges_from_the_fermi_level": {"−1.5 to 0 eV": 0.72, "−0.3 to 0 eV": 0.4, "0 to 0.3 eV": 0.35, "0 to 1.5 eV": 0.41}, "shares_at_the_fermi_level_percent": {"Cu 3d": 22, "La 5d": 15, "Ni 3d": 13, "La 4f": 2, "the rest": 48}, "states_at_the_fermi_level_per_eV_per_atom_of_its_element": {"La 5d": 0.7, "La 4f": 0.074, "Ni 3d": 0.6, "Cu 3d": 0.092}}, "structure": {"cell": {"a": 4.821, "b": 12.006, "c": 6.374, "beta": 111.15}, "sites": [["La", "2a", 0, 0, 0], ["Ni", "2c", 0, 0, 0.5], ["Cu", "2d", 0, 0.5, 0.5], ["Cu", "4e", 0.25, 0.25, 0], ["Cu", "8j", 0.1159, 0.3835, 0.2338], ["Cu", "8j", 0.1685, 0.1775, 0.3588]], "relaxed_in": "r²SCAN", "starting_structure": "a calculated one from the Alexandria database"}, "ground_state": {"method": "r²SCAN", "program": "our DFT code", "energy_above_hull_meV_per_atom": 40, "magnetic_order": "none"}, "notes_on_the_results": {"notes": ["Within 1.5 eV of the Fermi level the density of states, per eV and atom and averaged over about 0.1 eV, is highest (1.41) at −1.30 eV. Within 1.5 eV of the Fermi level it is lowest (0.28) at +0.40 eV.", "The rest of the states lies in shells that aren't named, such as most elements' outer s, or in no orbital, as between the atoms. At the Fermi level it is so large that the named shells are a poor description. Most metals' empty p shells aren't projected on, so their neighbours' counts and shares take in part of that weight."]}, "run_times": {"this_property": ["Our DFT code, r²SCAN single point with density of states (13 atoms, 486 k-points, 2,816-point k-mesh for the density of states): 3.5 min on 16 vCPUs (Intel Xeon)."]}}